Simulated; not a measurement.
{"formula": "Ag2PbPuCl8", "space_group": "P-1", "property": "magnetic ordering temperature, exchange couplings and magnons", "method": {"name": "r²SCAN+U (U = 1 eV on Pu) fit to collinear orders' energies, with a classical Monte Carlo", "program": "The DFT code and UppASD 6.0.2", "known_error": "Our tests had too few crystals with such spins to give its error."}, "notes": ["These values belong to the calculated collinear order, which may well not be the real one, and another order would have others.", "The couplings are from the energies of collinear orders, with the relaxed crystal held. 14 runs were made, in cells of up to 24 atoms. The k-meshes have 30 to 36 points.", "The Curie–Weiss temperature is much rougher than an ordering temperature, and can have the wrong sign where couplings compete.", "With the same couplings, quantum spins S would have mean-field and Curie–Weiss temperatures (S + 1)/S times as large as these classical ones.", "With a U the couplings and magnons may still be too strong. Classical spins order too low, which can hide that in the temperature.", "The remaining notes are on the crystal's structure and ground state.", "r²SCAN+U can choose the wrong magnetic order, or give one to a crystal that really has none."], "caution": "Some of these results are doubtful; see the notes after them.", "structure": {"cell": {"a": 6.246, "b": 6.456, "c": 8.475, "alpha": 91.28, "beta": 92.05, "gamma": 91.75}, "sites": [["Ag", "2i", 0.4717, 0.4809, 0.7619], ["Pb", "1a", 0, 0, 0], ["Pu", "1b", 0, 0, 0.5], ["Cl", "2i", 0.2188, 0.8259, 0.2757], ["Cl", "2i", 0.235, 0.8434, 0.7305], ["Cl", "2i", 0.2674, 0.3226, 0.5092], ["Cl", "2i", 0.2764, 0.3489, 0.018]], "relaxed_in": "r²SCAN+U (U = 1 eV on Pu)", "starting_structure": "a calculated one from the Alexandria database"}, "values": {"neel_temperature_K": null}, "ground_state": {"method": "r²SCAN+U", "program": "dft", "energy_above_hull_meV_per_atom": 34, "magnetic_order": "antiferromagnetic", "kind_of_order_is_decided_in_this_method": false}, "notes_on_the_results": {"notes": ["Because of the f moments of Pu, none of the figures below is given as a value.", "They are fitted to E = −Σ J e·e over pairs of unit vectors, so a positive J favours parallel spins. There are 4 couplings, out to 8.8 Å, which take in those of longer bonds. The fit misses the energies by 0.06 meV per spin, where those energies span 1.9 meV per spin. So large a misfit could hide weak couplings that matter, so the results are rough. The spins are Pu 4.0 μB, by the orders' net moments. Spin–orbit coupling is left out, and the functional describes the f moments of Pu badly, so what follows may be far from the truth.", "The chief couplings in meV, each with the first atom's number of such neighbours and how their spins lie: Pu–Pu +0.23 (2 at 6.25 Å, opposed), +0.28 (2 at 6.46 Å, parallel), +0.07 (2 at 8.47 Å, parallel), −0.61 (2 at 8.84 Å, opposed).", "All of one atom's couplings add up to: Pu +1.45 meV. In such a sum each counts as positive where it favours this order. In the model, parallel spins lie 0.75 meV per spin above this order, with the structure held.", "Cooled in UppASD, the model ends in a spiral or canted state, 0.01 meV per spin below this order. That gain is 1.8% of the cooled state's energy. In that state the Pu–Pu pairs at 6.25 Å that are opposed in this order have a mean cosine of −0.31, and the Pu–Pu pairs at 6.46 Å that are parallel in this order have a mean cosine of +0.62. The gain is under twice what the fit misses its own energies by, so it doesn't show which state is really lower.", "In a classical Monte Carlo (UppASD) the cooled state orders at 2.3 K, against 5.7 K in mean field. That state isn't the collinear order that was calculated. The order's stiffness depends on distant couplings, which stand in for all longer ones, so the Monte Carlo's figure is rough. The Curie–Weiss temperature is −0.22 K for these classical spins.", "The remaining notes are on the crystal's structure and ground state.", "The ground state's moments on plutonium are the spins alone, without the orbital moments that spin–orbit coupling brings. The real moments on plutonium, and their order, may be quite different, or they may vanish.", "The magnetic order is undecided, since the lowest states are too close to rank with confidence."]}, "run_times": {"this_property": ["r²SCAN+U single point, 14 runs (24 atoms, spin-polarised): from 60 s to 2.2 min (both of those: 36 k-points) on 16 vCPUs (Intel Xeon), summing to 22 min.", "UppASD, classical Heisenberg Monte Carlo temperature scan with the model's ground state (2 spins and 8 couplings per cell, supercells of some thousands of spins): 25 s on 16 vCPUs (AMD EPYC).", "Together these used 6.1 vCPU-hours."]}}